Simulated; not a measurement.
{"formula": "Bi2O(SO4)2", "space_group": "P-1", "property": "band gap", "method": {"name": "HSE06, without phonons or spin–orbit coupling, but for the values that name the coupling", "program": "dft", "known_error": "In our tests on 56 compounds of Tl, Pb or Bi, HSE06 without spin–orbit coupling missed the measured gap by 0.5 eV on average, and was usually too wide."}, "notes": ["The change that spin–orbit coupling makes to the gap is from HSE06 made self-consistent with it.", "In our tests on 16 gaps under 4 eV, HSE06 with the coupling was 0.2 eV narrower than measured on average, and it can be 1 eV narrower in an ionic crystal.", "Coordinates of k are in the reciprocal axes of the conventional cell."], "caution": "The crystal's structure or ground state is in some doubt; see the notes after the results.", "values": {"band_gap_eV": 5.2, "gap_type": "direct", "valence_top_at": "zone-boundary point k = (0.5, 0, 0.5)", "conduction_bottom_at": "zone-boundary point k = (0.5, 0, 0.5)", "least_direct_gap_eV": 5.2, "band_gap_with_spin_orbit_eV": 4.34, "least_direct_gap_with_spin_orbit_eV": 4.34}, "structure": {"cell": {"a": 6.752, "b": 11.268, "c": 14.283, "alpha": 79.68, "beta": 88.19, "gamma": 89.53}, "sites": [["Bi", "2i", 0.1561, 0.0062, 0.3629], ["Bi", "2i", 0.1679, 0.4571, 0.8447], ["Bi", "2i", 0.2242, 0.1359, 0.8696], ["Bi", "2i", 0.2493, 0.3676, 0.6217], ["Bi", "2i", 0.321, 0.2688, 0.0888], ["Bi", "2i", 0.3195, 0.7034, 0.6257], ["S", "2i", 0.1844, 0.8133, 0.8141], ["S", "2i", 0.2005, 0.314, 0.3298], ["S", "2i", 0.2562, 0.6675, 0.401], ["S", "2i", 0.263, 0.9462, 0.1152], ["S", "2i", 0.3176, 0.5728, 0.0793], ["S", "2i", 0.3354, 0.0822, 0.5839], ["O", "2i", 0.0215, 0.7765, 0.8841], ["O", "2i", 0.0411, 0.2915, 0.404], ["O", "2i", 0.0951, 0.5971, 0.3708], ["O", "2i", 0.1068, 0.8897, 0.0689], ["O", "2i", 0.1071, 0.8706, 0.7199], ["O", "2i", 0.1293, 0.3758, 0.2386], ["O", "2i", 0.1633, 0.6255, 0.1334], ["O", "2i", 0.1832, 0.7876, 0.4147], ["O", "2i", 0.1959, 0.0097, 0.5352], ["O", "2i", 0.1947, 0.3043, 0.7694], ["O", "2i", 0.1811, 0.9776, 0.206], ["O", "2i", 0.2153, 0.1269, 0.6594], ["O", "2i", 0.2266, 0.4677, 0.042], ["O", "2i", 0.2326, 0.2783, 0.9486], ["O", "2i", 0.2533, 0.5237, 0.6871], ["O", "2i", 0.2906, 0.1943, 0.3148], ["O", "2i", 0.2959, 0.703, 0.7941], ["O", "2i", 0.3245, 0.06, 0.0509], ["O", "2i", 0.3233, 0.8918, 0.8497], ["O", "2i", 0.327, 0.6018, 0.4952], ["O", "2i", 0.3646, 0.3808, 0.3634], ["O", "2i", 0.3842, 0.6607, 0.9955], ["O", "2i", 0.4159, 0.1832, 0.5157], ["O", "2i", 0.4225, 0.6781, 0.3308], ["O", "2i", 0.4301, 0.8624, 0.135], ["O", "2i", 0.4826, 0.5243, 0.1399], ["O", "2i", 0.4943, 1.0007, 0.6275]], "relaxed_in": "r²SCAN", "starting_structure": "a measured one from the Crystallography Open Database"}, "ground_state": {"method": "r²SCAN", "program": "dft", "energy_above_hull_meV_per_atom": 0, "band_gap_eV": 4.37, "band_gap_with_spin_orbit_eV": 3.5, "magnetic_order": "none"}, "notes_on_the_results": {"notes": ["The valence bands are as high at the zone-boundary point k = (0.5, 0, 0), to within 0.01 eV.", "The remaining notes are on the crystal's structure and ground state.", "The ground state's band edges weren't searched for again with spin–orbit coupling, so its gap with that may be too wide."]}, "run_times": {"this_property": ["HSE06 single point with band energies, 2 runs (78 atoms): 42 s (4 k-points, bands at 1 k-point) and 58 s (6 k-points, bands at 3 k-points) on 32 vCPUs (AMD EPYC).", "HSE06+SOC single point with band energies (78 atoms, 4 k-points, bands at 1 k-point): 27 min on 16 vCPUs (Intel Xeon).", "Together these used 8.1 vCPU-hours."]}}